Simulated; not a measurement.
{"formula": "PbAuAsO4", "space_group": "P2/c", "property": "effective masses", "method": {"name": "r²SCAN without spin–orbit coupling or phonons, as the bare bands' conductivity masses, averaged over each edge's carriers at 300 K", "program": "The DFT code and BoltzTraP2 26.3.1", "known_error": "Without spin–orbit coupling, masses in compounds of Tl, Pb, Bi, Po or At can be far off, and in our tests on two lead chalcogenides were about four times the measured ones or more."}, "notes": ["A carrier's mass is the harmonic mean over directions.", "The distance to the next band is the least at one k-point, among the states within 0.1 eV of the edge.", "Spin–orbit coupling on its heavy atoms can change the masses markedly.", "Coordinates of k are in the reciprocal axes of the conventional cell.", "The remaining notes are on the crystal's structure and ground state.", "In our tests on compounds of Rh, Ir, Pd, Pt or Au with oxygen or a halogen, the gap in r²SCAN was typically 30 to 50% narrower than HSE06's, which may itself be too wide.", "With spin–orbit coupling a gap in r²SCAN is usually too narrow, so it needn't be nearer the real one than the gap without."], "structure": {"cell": {"a": 4.846, "b": 8.538, "c": 5.862, "beta": 96.03}, "sites": [["Pb", "2e", 0, 0.162, 0.25], ["Au", "2b", 0.5, 0.5, 0], ["As", "2f", 0.5, 0.8374, 0.25], ["O", "4g", 0.2454, 0.0531, 0.612], ["O", "4g", 0.3664, 0.275, 0.9533]], "relaxed_in": "r²SCAN", "starting_structure": "a calculated one from the Open Quantum Materials Database"}, "values": {"electron_mass_mₑ": 0.77, "electron_masses_by_direction_mₑ": {"at 8° from [10−1]": 0.57, "along b": 0.79, "at 19° from [101]": 1.1}, "electron_density_of_states_mass_mₑ": 0.79, "effective_density_of_conduction_states_at_300_K_per_cm3": 1.8e+19, "conduction_bottom_at": "zone-boundary point k = (0.5, 0, 0)", "distance_to_the_next_conduction_band_eV": 0.53, "hole_mass_mₑ": 0.56, "hole_masses_by_direction_mₑ": {"along c": 0.21, "along b": 2.7, "normal to the bc plane": 7.1}, "hole_density_of_states_mass_mₑ": 1.4, "effective_density_of_valence_states_at_300_K_per_cm3": 4.1e+19, "valence_top_at": "zone-boundary point k = (0.5, 0, 0)", "distance_to_the_next_valence_band_eV": 1.59}, "ground_state": {"method": "r²SCAN", "program": "dft", "energy_above_hull_meV_per_atom": 15, "magnetic_order": "none"}, "run_times": {"this_property": ["r²SCAN single point with band energies, 6 runs (14 atoms, 40 k-points): from 6 s (bands at 74 k-points) to 25 s (bands at 320 k-points) on 16 vCPUs, summing to 85 s.", "BoltzTraP2, band interpolation and Boltzmann transport (14 atoms, 3 bands, 678 irreducible k-points): 27 s on 4 vCPUs (AMD EPYC).", "Together these used 24 vCPU-minutes."]}}